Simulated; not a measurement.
{"formula": "V2O3F3", "space_group": "P1", "property": "electric field gradients and quadrupole couplings", "method": {"name": "r²SCAN+U (U = 1 eV on V)", "program": "dft", "known_error": "In our tests on 74 crystals, none a known magnet or with a U, 83 quadrupole couplings lay typically 10% from the measured ones, but small ones can be far off, and in four salts with nearly degenerate d orbitals Fe's Mössbauer splittings were mostly 1.6 to 3 times too large."}, "notes": ["The gradients are for atoms at rest. Vzz is the tensor's principal value of largest size. A coupling is the size of eQVzz/h, for the isotope's tabulated quadrupole moment Q (Stone, IAEA, INDC(NDS)-0833, 2021). A site's number counts its element's sites in the structure's order.", "The gradients are those of the magnetic state, whose order, uneven filling of the orbitals or slight distortion can give a site a gradient or an asymmetry that the structure's symmetry forbids. Where it makes a site's atoms differ, the largest is given. An NQR line leaves out the hyperfine field of that order, which would split it.", "The remaining notes are on the crystal's structure and ground state.", "r²SCAN+U can choose the wrong magnetic order, or give one to a crystal that really has none.", "A U can give moments to a compound with one d electron that really has none, as it does the metal SrVO₃, and VO₂, whose ions really pair."], "caution": "The crystal's structure or ground state is in some doubt; see the notes after the results.", "values": {"sites": {"V1": {"Vzz_1e21_V_per_m2": -5.98, "asymmetry": 0.55, "Vzz_axis": "at 30° to its shortest bond (to O)", "isotope": "51V", "quadrupole_coupling_size_MHz": 7.52, "highest_NQR_line_MHz": 1.56}, "V2": {"Vzz_1e21_V_per_m2": -6.12, "asymmetry": 0.53, "Vzz_axis": "at 27° to its shortest bond (to O)", "isotope": "51V", "quadrupole_coupling_size_MHz": 7.69, "highest_NQR_line_MHz": 1.6}, "V3": {"Vzz_1e21_V_per_m2": -2.59, "asymmetry": 0.09, "Vzz_axis": "at 81° to its shortest bond (to O)", "isotope": "51V", "quadrupole_coupling_size_MHz": 3.26, "highest_NQR_line_MHz": 0.698}, "V4": {"Vzz_1e21_V_per_m2": -2.7, "asymmetry": 0.26, "Vzz_axis": "at 81° to its shortest bond (to O)", "isotope": "51V", "quadrupole_coupling_size_MHz": 3.4, "highest_NQR_line_MHz": 0.723}, "O1": {"Vzz_1e21_V_per_m2": -2.99, "asymmetry": 0.56, "isotope": "17O", "quadrupole_coupling_size_MHz": 1.85, "highest_NQR_line_MHz": 0.527}, "O2": {"Vzz_1e21_V_per_m2": -4.85, "asymmetry": 0.2, "isotope": "17O", "quadrupole_coupling_size_MHz": 3.0, "highest_NQR_line_MHz": 0.893}, "O3": {"Vzz_1e21_V_per_m2": -4.76, "asymmetry": 0.22, "isotope": "17O", "quadrupole_coupling_size_MHz": 2.95, "highest_NQR_line_MHz": 0.876}, "O4": {"Vzz_1e21_V_per_m2": -0.82, "asymmetry": 0.56, "isotope": "17O", "quadrupole_coupling_size_MHz": 0.51, "highest_NQR_line_MHz": 0.145}, "O5": {"Vzz_1e21_V_per_m2": -0.89, "asymmetry": 0.46, "isotope": "17O", "quadrupole_coupling_size_MHz": 0.552, "highest_NQR_line_MHz": 0.159}, "O6": {"Vzz_1e21_V_per_m2": -2.97, "asymmetry": 0.62, "isotope": "17O", "quadrupole_coupling_size_MHz": 1.84, "highest_NQR_line_MHz": 0.518}, "F1": {"Vzz_1e21_V_per_m2": 10.8, "asymmetry": 0.33}, "F2": {"Vzz_1e21_V_per_m2": 11.8, "asymmetry": 0.11}, "F3": {"Vzz_1e21_V_per_m2": 11.9, "asymmetry": 0.1}, "F4": {"Vzz_1e21_V_per_m2": 10.9, "asymmetry": 0.33}, "F5": {"Vzz_1e21_V_per_m2": 13.0, "asymmetry": 0.08}, "F6": {"Vzz_1e21_V_per_m2": 13.1, "asymmetry": 0.11}}}, "structure": {"cell": {"a": 5.112, "b": 5.297, "c": 8.991, "alpha": 71.49, "beta": 73.31, "gamma": 60.46}, "sites": [["V", "1a", 0, 0, 0], ["V", "1a", 0.233, 0.2343, 0.2661], ["V", "1a", 0.4582, 0.5222, 0.5121], ["V", "1a", 0.7149, 0.7778, 0.756], ["O", "1a", 0.1449, 0.205, 0.1158], ["O", "1a", 0.2767, 0.9183, 0.3959], ["O", "1a", 0.3091, 0.951, 0.8633], ["O", "1a", 0.3295, 0.3732, 0.4387], ["O", "1a", 0.6553, 0.6941, 0.6157], ["O", "1a", 0.8235, 0.8734, 0.9427], ["F", "1a", 0.16, 0.6023, 0.7008], ["F", "1a", 0.1886, 0.6685, 0.153], ["F", "1a", 0.6468, 0.1263, 0.1927], ["F", "1a", 0.7133, 0.1552, 0.6471], ["F", "1a", 0.7649, 0.409, 0.913], ["F", "1a", 0.8264, 0.4705, 0.3543]], "relaxed_in": "r²SCAN+U (U = 1 eV on V)", "starting_structure": "a calculated one from the Materials Project"}, "ground_state": {"method": "r²SCAN+U", "program": "dft", "energy_above_hull_meV_per_atom": 17, "magnetic_order": "antiferromagnetic"}, "notes_on_the_results": {"notes": ["By Löwdin's projections, V1's d orbitals hold 3.11 electrons, and dxy + dx²−y² − (dxz + dyz)/2 − dz² is −0.25, with z along the axis of Vzz; V2's d orbitals hold 3.12 electrons, and dxy + dx²−y² − (dxz + dyz)/2 − dz² is −0.26, with z along the axis of Vzz; V4's d orbitals hold 3.13 electrons, and dxy + dx²−y² − (dxz + dyz)/2 − dz² is −0.17, with z along the axis of Vzz. These counts move charge from anions to cations, so they compare only between sites with like neighbours, and to about 0.03 electron. A positive imbalance makes Vzz more positive, but uneven p orbitals, which aren't counted, often outweigh it.", "The remaining notes are on the crystal's structure and ground state.", "The crystal's relaxation moved far from the starting structure.", "Another structure of this formula, one from the Materials Project in space group P1 too but with its atoms arranged differently, lies 5 meV per atom below the crystal.", "The electrons with a U may settle in several states, and this is the lowest that a search found in this cell."]}, "run_times": {"this_property": ["r²SCAN+U single point with electric field gradients (32 atoms, 112 k-points, spin-polarised): 2.3 min on 16 vCPUs (Intel Xeon).", "r²SCAN+U single point (32 atoms, 112 k-points, spin-polarised): 2.1 min on 16 vCPUs (Intel Xeon).", "Together these used 70 vCPU-minutes."]}}